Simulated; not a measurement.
{"formula": "Na3LiTe2", "space_group": "P-4m2", "property": "relaxed structure and formation energy", "method": {"name": "r²SCAN+rVV10", "program": "dft"}, "notes": ["A learned potential took the relaxation's first steps, and DFT finished it. No distortion of lower symmetry was looked for, except any that an order of spins or orbitals brings, so the crystal may be unstable against one.", "The values with spin–orbit coupling rest on a further run, with no atom moved. All the others leave it out.", "The hull is built from a list of measured and predicted phases of these elements, in the same method. Most of those were relaxed by a learned potential and then loosely by DFT, which in a few left the potential's cell as it was.", "A label such as Na1 counts that element's sites, in the structure's order.", "The formation energy is relative to bcc Na, bcc Li and trigonal Te.", "Our list of phases has no other structure of this formula, so none was compared.", "The gap in r²SCAN+rVV10 is typically 20 to 30% too narrow, by our tests.", "With spin–orbit coupling a gap in r²SCAN+rVV10 is usually too narrow, so it needn't be nearer the real one than the gap without."], "structure": {"cell": {"a": 5.006, "c": 7.081}, "sites": [["Na", "1a", 0, 0, 0], ["Na", "1b", 0.5, 0.5, 0], ["Na", "1c", 0.5, 0.5, 0.5], ["Li", "1d", 0, 0, 0.5], ["Te", "2g", 0, 0.5, 0.2623]], "relaxed_in": "r²SCAN+rVV10", "before_relaxation": {"source": "a calculated one from the Open Quantum Materials Database", "space_group": "P-4m2", "cell": {"a": 4.995, "c": 7.071}, "sites": [["Na", "1a", 0, 0, 0], ["Na", "1b", 0.5, 0.5, 0], ["Na", "1c", 0.5, 0.5, 0.5], ["Li", "1d", 0, 0, 0.5], ["Te", "2g", 0, 0.5, 0.2639]]}}, "values": {"formation_energy_eV_per_atom": -1.095, "energy_above_hull_meV_per_atom": 40, "cohesive_energy_eV_per_atom": 2.77, "band_gap_eV": 2.82, "gap_is_direct": true, "least_direct_gap_eV": 2.82, "density_g_per_cm3": 3.1, "volume_Å3_per_atom": 29.57, "magnetic_order": "none", "formation_energy_with_spin_orbit_eV_per_atom": -1.089, "band_gap_with_spin_orbit_eV": 2.59, "least_direct_gap_with_spin_orbit_eV": 2.59, "dimensions_of_bonding": 3, "is_polar": false, "nearest_neighbours_Å": {"Li–Te": 3.02, "Na–Te": 3.02}, "neighbours": {"Na1": "4 Te at 3.12 Å [NaTe₄ tetrahedron]", "Na2": "4 Te at 3.12 Å [NaTe₄ tetrahedron]", "Na3": "4 Te at 3.02 Å [NaTe₄ tetrahedron]", "Li": "4 Te at 3.02 Å [LiTe₄ tetrahedron]", "Te": "6 Na (2 at 3.02 and 4 at 3.12 Å) and 2 Li at 3.02 Å"}, "shortest_distances_of_other_pairs_Å": {"Na–Na": 3.54, "Na–Li": 3.54}, "lowest_mixture_of_other_formulas": [{"formula": "Na2Te", "space_group": "Fm-3m", "share_of_atoms": 0.5, "formation_energy_eV_per_atom": -1.104, "structure_is_from": "the Materials Project"}, {"formula": "NaLiTe", "space_group": "Pnma", "share_of_atoms": 0.5, "formation_energy_eV_per_atom": -1.166, "structure_is_from": "the Materials Project"}], "energy_above_that_mixture_meV_per_atom": 40}, "notes_on_the_results": {"notes": ["Through its 4 Te, Na1 shares edges with 4 Na and 2 Li, and corners with 12 Na (Na–Te–Na 107 to 109°) and 4 Li. Through its 4 Te, Na2 shares edges with 6 Na, and corners with 8 Na (Na–Te–Na 107 to 177°) and 8 Li. Through its 4 Te, Na3 shares edges with 2 Na and 4 Li, and corners with 16 Na (Na–Te–Na 109 to 177°). Through its 4 Te, Li shares edges with 6 Na, and corners with 12 Na and 4 Li (Li–Te–Li 112°).", "The relaxed crystal is itself among the listed phases, one from OQMD.", "No moments survive from a start with parallel spins.", "The band gap is direct, at Γ."], "on_the_method": {"known_error": "On compounds with a large volume per atom in our tests, it missed measured formation enthalpies by 0.06 eV per atom and volumes by 1.7% on average. Its competing phases and elements may have used any of our builds. Put on one zero, their energies agreed within 0.13 meV per atom in nine of ten, but about one magnetic run in fifty ended in another state."}}, "run_times": {"relaxation_and_ground_state": ["The learned potential PET-MAD, first guess at the structure, which DFT may not use (6 atoms): 10 s on 4 vCPUs (Intel Xeon).", "r²SCAN+rVV10 single point, 3 runs (6 atoms): from 5 s (36 k-points) to 21 s (64 k-points, spin-polarised) on 4 vCPUs (Intel Xeon), summing to 35 s.", "r²SCAN+rVV10 relaxation (6 atoms, 64 k-points, 4 steps): 10 s on 4 vCPUs (Intel Xeon).", "r²SCAN+rVV10 single point with band energies, 2 runs (6 atoms, 64 k-points): 8 s (bands at 3 k-points) and 20 s (bands at 39 k-points) on 4 vCPUs (Intel Xeon).", "r²SCAN+rVV10+SOC single point with band energies (6 atoms, 36 k-points, bands at 10 k-points): 12 s on 4 vCPUs (Intel Xeon).", "r²SCAN+rVV10+SOC single point with band energies (6 atoms, 36 k-points, with a search for the band edges over many further k-points): 7 s on 16 vCPUs (Intel Xeon).", "Together these used 8.2 vCPU-minutes."]}}